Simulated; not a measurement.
{"formula": "Sr2Ag2TeSF2", "space_group": "P4mm", "property": "electric field gradients and quadrupole couplings", "method": {"name": "r²SCAN", "program": "dft", "known_error": "In our tests on 74 crystals, 83 quadrupole couplings of various elements lay typically 10% from the measured ones, and within 25% four times in five, though small ones can be far off."}, "notes": ["The gradients are for atoms at rest. Vzz is the tensor's principal value of largest size. A coupling is the size of eQVzz/h, for the isotope's tabulated quadrupole moment Q (Stone, IAEA, INDC(NDS)-0833, 2021). A site's number counts its element's sites in the structure's order.", "Spin–orbit coupling is left out, which can move the gradients at and beside Te. In our tests it moved some heavy elements' by next to nothing, and Bi's in Bi₂Se₃ by over half.", "The remaining notes are on the crystal's structure and ground state.", "r²SCAN puts Cu's and Ag's filled d levels too high, so such a compound's gap is typically 0.6 to 1.1 eV too narrow, and can close.", "With spin–orbit coupling a gap in r²SCAN is usually too narrow, so it needn't be nearer the real one than the gap without."], "values": {"sites": {"Ag": {"Vzz_1e21_V_per_m2": 1.7, "asymmetry": 0.61}, "Sr1": {"Vzz_1e21_V_per_m2": 3.21, "asymmetry": 0.0, "isotope": "87Sr", "quadrupole_coupling_size_MHz": 23.7, "highest_NQR_line_MHz": 3.95}, "Sr2": {"Vzz_1e21_V_per_m2": 2.77, "asymmetry": 0.0, "isotope": "87Sr", "quadrupole_coupling_size_MHz": 20.5, "highest_NQR_line_MHz": 3.41}, "Te": {"Vzz_1e21_V_per_m2": 22.6, "asymmetry": 0.0}, "S": {"Vzz_1e21_V_per_m2": 1.38, "asymmetry": 0.0, "Vzz_axis": "along c", "isotope": "33S", "quadrupole_coupling_size_MHz": 2.32, "highest_NQR_line_MHz": 1.16}, "F": {"Vzz_1e21_V_per_m2": 0.34, "asymmetry": 0.79}}}, "structure": {"cell": {"a": 4.198, "c": 9.432}, "sites": [["Ag", "2c", 0.5, 0, 0], ["Sr", "1a", 0, 0, 0.32], ["Sr", "1b", 0.5, 0.5, 0.6077], ["Te", "1a", 0, 0, 0.7892], ["S", "1b", 0.5, 0.5, 0.181], ["F", "2c", 0.5, 0, 0.4672]], "relaxed_in": "r²SCAN", "starting_structure": "a calculated one from the Open Quantum Materials Database"}, "ground_state": {"method": "r²SCAN", "program": "dft", "energy_above_hull_meV_per_atom": 44, "magnetic_order": "none"}, "notes_on_the_results": {"notes": ["By Löwdin's projections, S's p orbital along the axis of Vzz holds 1.63 electrons, and the two across it 1.65 each on average. These counts move charge from anions to cations, so they compare only between sites with like neighbours, and to about 0.03 electron. In our tests an imbalance of under 0.2 electron followed the gradient poorly."]}, "run_times": {"this_property": ["r²SCAN single point with electric field gradients (8 atoms, 256 k-points): 9 s on 4 vCPUs (AMD EPYC).", "r²SCAN single point (8 atoms, 256 k-points): 20 s on 4 vCPUs (AMD EPYC).", "Together these used 1.9 vCPU-minutes."]}}